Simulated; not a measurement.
{"reaction": "MoF5(NCO) → MoF5 + NCO", "what": "Loss of NCO from pentafluoro(isocyanato)molybdenum as a radical, in the gas", "ligands": {"NCO": "isocyanato"}, "about": "Each species is calculated as one uncharged molecule in vacuum, in its lowest form found, whatever its form in a real solid, liquid or vapour. Molecules are chosen to fill series, and some have never been made.", "series": ["Loss of X from MoF5X as a radical, in the gas"], "method": {"program": "The DFT code, in Gaussian basis sets, with all electrons and scalar relativity (X2C).", "structures": "Shapes, conformers and spins were searched with the learned potential OrbMol-v2. The lowest few of each spin were then relaxed in PBE0-D3(BJ), which also gave the harmonic vibrations. That used x2c-TZVPPall on C and H, and the energies' basis on other atoms.", "energies": "Single points on those structures, each with a search for lower electronic states, in x2c-TZVPPall (quadruple zeta from K on) with added diffuse functions, and with no counterpoise correction. Open shells are unrestricted, and so is a singlet where that lowers it. Each species has the spin that is lowest in ωB97M-V, which is the main method. ωB97M(2) is a double hybrid. Its second-order term can fail badly for a partly filled d shell, above all in the first row.", "CCSD(T)": "On restricted Hartree–Fock orbitals, in x2c-TZVPPall, plus MP2's change on going to x2c-QZVPPall with added diffuse functions. Hf to Hg instead have cc-pwCVTZ-PP and cc-pwCVQZ-PP, with core potentials. The valence is correlated, with any shells just under it, and the rest is frozen. It isn't extrapolated to a complete basis.", "thermal_terms": "An ideal gas at 1 bar, of rigid rotors with PBE0-D3(BJ)'s unscaled harmonic vibrations. The entropy of modes under about 100 cm⁻¹ is damped by Grimme's formula. Only one conformer counts, so entropies and free energies of floppy molecules are rough. All the methods share these terms, and the spin–orbit shift.", "charges_and_bond_orders": "Intrinsic charges and spin populations come from the DFT code's own form of intrinsic atomic orbitals, and bond orders are Wiberg–Mayer indices in similar orbitals.", "spin_orbit_coupling": "Its shift is that of self-consistent two-component PBE0, in a triple-zeta basis with spin–orbit core potentials on heavy atoms. A light degenerate radical has its first-order lowering instead, and a free F, Cl or Br atom has its hydride's shift plus that lowering (an atom's from the DFT code's built-in PBE atom)."}, "check_against_measurements": "This reaction counts as unchecked, as the check had too few cases like it. On 30 measured transition metals' bond enthalpies (nearly all to F, Cl or methyl, and none of them to Zr or Hf), ωB97M-V is off by a mean of 18 kJ/mol (4.8%), and passes the marks that were set beforehand.", "check_of_the_search": "Of 139 random reactions that were searched again, with 2.5 times the effort and other random starts, 0 of 263 species and 2 of 32 saddles came out over 4 kJ/mol lower. The largest fall in a barrier was 41 kJ/mol (13%). The reaction enthalpies moved by a mean of 0.1 kJ/mol (0.04%). That leaves out 1 whose repeat hadn't ended.", "products_less_reactants": {"enthalpy_at_298_K_kJ_per_mol": {"ωB97M-V": 212.2, "PBE0-D3(BJ)": 238.7, "r²SCAN-D4": 276.0, "ωB97M(2)": 243.5, "CCSD(T)": 230.6}, "agreement": "The 5 values agree on its sign. They span 64 kJ/mol, or 30% of ωB97M-V's.", "its_parts_kJ_per_mol": {"ωB97M-V electronic energy": 223.1, "spin–orbit shift": -1.8, "PBE0-D3(BJ) zero-point energy": -12.1, "heating to 298 K": 3.0}, "PBE0-D3(BJ)_entropy_at_298_K_J_per_mol_K": 188, "ωB97M-V_Gibbs_energy_at_1_bar_kJ_per_mol": {"298 K": 156, "500 K": 118, "700 K": 80}, "D3(BJ)_dispersion's_part_of_PBE0's_value_kJ_per_mol": 8.4}, "the_broken_bond_in_PBE0-D3(BJ)": {"ligand": "NCO", "distances_Å": {"Mo–N": 1.91}, "bond_order": 0.94, "relaxed_force_constant_N_per_m": 389, "ligand's_intrinsic_charge_e": -0.21, "ligand's_Bader_charge_e": -0.39, "electronic_energy_to_part_the_unrelaxed_fragments_kJ_per_mol": 352, "their_relaxation_afterwards_kJ_per_mol": {"the rest": -100, "the ligand": -2}}, "ceilings_on_the_rate": {"method": "A rough ceiling, as no path was searched: the equilibrium constant, times the rate at which the two products would rejoin if every collision of hard spheres 5 Å across did so, and at most kT/h. A barrier to rejoining, a change of spin or the need to line up makes the real rate lower, perhaps by powers of ten. It's the forward rate alone, in the high-pressure limit, so a small molecule at a reactor's pressure can be far slower, and a surface far faster. The rates aren't checked against measurements, and an error of 10 kJ/mol changes one 8-fold at 300 °C. The methods share their entropies, whose error can be tenfold too, and isn't in the spread.", "200 °C": {"log10_of_the_rate_per_s": {"ωB97M-V": -3.7, "PBE0-D3(BJ)": -6.7, "r²SCAN-D4": -10.8, "ωB97M(2)": -7.2, "CCSD(T)": -5.8}, "spread_across_methods_in_powers_of_ten": 7.0, "in_ωB97M-V": {"set_by": "the products' parting", "ΔH_kJ_per_mol": 211, "log10_of_the_prefactor_of_exp(−ΔH/RT)_per_s": 19.6}}, "300 °C": {"log10_of_the_rate_per_s": {"ωB97M-V": 0.3, "PBE0-D3(BJ)": -2.1, "r²SCAN-D4": -5.5, "ωB97M(2)": -2.5, "CCSD(T)": -1.4}, "spread_across_methods_in_powers_of_ten": 5.8, "in_ωB97M-V": {"set_by": "the products' parting", "ΔH_kJ_per_mol": 210, "log10_of_the_prefactor_of_exp(−ΔH/RT)_per_s": 19.5}}, "400 °C": {"log10_of_the_rate_per_s": {"ωB97M-V": 3.2, "PBE0-D3(BJ)": 1.1, "r²SCAN-D4": -1.8, "ωB97M(2)": 0.7, "CCSD(T)": 1.7}, "spread_across_methods_in_powers_of_ten": 5.0, "in_ωB97M-V": {"set_by": "the products' parting", "ΔH_kJ_per_mol": 209, "log10_of_the_prefactor_of_exp(−ΔH/RT)_per_s": 19.4}}}, "species": [{"species": "MoF5(NCO)", "name": "pentafluoro(isocyanato)molybdenum", "formula": "CF5MoNO", "spin": "singlet", "starts_relaxed": {"by the learned potential": 24, "by DFT, until clearly higher": 1}, "in_PBE0-D3(BJ)": {"bonds_to_the_centre": [{"ligand": "F", "count": 5, "distances_Å": {"Mo–F": 1.827}, "bond_order": 0.78, "relaxed_force_constant_N_per_m": 457, "ligand's_intrinsic_charge_e": -0.41}, {"ligand": "NCO", "count": 1, "distances_Å": {"Mo–N": 1.91}, "bond_order": 0.94, "relaxed_force_constant_N_per_m": 389, "ligand's_intrinsic_charge_e": -0.21}], "angles_degrees": {"F–Mo–F": [89, 90, 178], "F–Mo–N": [91, 180]}, "centre's_charge_e": {"intrinsic": 2.24, "Bader": 3.22}, "dipole_moment_D": 1.86, "highest_filled_level_eV": -10.35, "orbital_gap_eV": 4.94, "zero_point_energy_kJ_per_mol": 67.8, "entropy_at_298_K_J_per_mol_K": 407, "strongest_harmonic_infrared_bands_[cm⁻¹,km/mol]": [[445, 154], [673, 88], [731, 946], [1487, 212], [2344, 2086]], "atoms_Å": "Mo 0.000 0.000 0.000; F -1.228 -0.393 -1.295; F -0.884 -1.127 1.133; F -1.069 1.378 0.543; F 1.015 -1.398 -0.592; F 0.834 1.111 -1.186; O 2.901 0.959 2.988; C 2.112 0.694 2.188; N 1.287 0.415 1.349"}}, {"species": "MoF5", "name": "molybdenum pentafluoride", "formula": "F5Mo", "spin": "doublet", "⟨S²⟩_in_ωB97M-V": 0.752, "starts_relaxed": {"by the learned potential": 16, "by DFT, until clearly higher": 6}, "in_PBE0-D3(BJ)": {"bonds_to_the_centre": [{"ligand": "F", "count": 2, "distances_Å": {"Mo–F": 1.809}, "bond_order": 0.88, "relaxed_force_constant_N_per_m": 308, "ligand's_intrinsic_charge_e": -0.41}, {"ligand": "F", "count": 2, "distances_Å": {"Mo–F": 1.863}, "bond_order": 0.75, "relaxed_force_constant_N_per_m": 431, "ligand's_intrinsic_charge_e": -0.48}, {"ligand": "F", "count": 1, "distances_Å": {"Mo–F": 1.789}, "bond_order": 0.9, "relaxed_force_constant_N_per_m": 513, "ligand's_intrinsic_charge_e": -0.38}], "angles_degrees": {"F–Mo–F": [89, 90, 91, 111, 124, 178]}, "centre's_charge_e": {"intrinsic": 2.16, "Bader": 2.9}, "centre's_intrinsic_spin_population": 0.84, "dipole_moment_D": 0.72, "highest_filled_level_eV": -8.03, "orbital_gap_eV": 3.21, "zero_point_energy_kJ_per_mol": 29.0, "entropy_at_298_K_J_per_mol_K": 363, "strongest_harmonic_infrared_bands_[cm⁻¹,km/mol]": [[218, 48], [236, 8], [660, 242], [703, 349], [776, 226]], "atoms_Å": "Mo 0.000 0.000 0.000; F -1.335 -0.711 -0.993; F 1.244 -0.888 -1.066; F 0.786 1.570 -0.342; F -1.269 0.837 1.077; F 0.437 -1.081 1.383"}}, {"species": "NCO", "name": "the neutral radical of the isocyanato ligand", "formula": "CNO", "smiles": "[N]=C=O", "spin": "doublet", "⟨S²⟩_in_ωB97M-V": 0.764}], "run_times": ["search over shapes, conformers and spins, with the learned potential OrbMol-v2, 3 runs (3 to 9 atoms): 10 to 34 s each on 4 vCPUs (AMD EPYC, Intel Xeon).", "PBE0-D3(BJ) relaxations and vibrations, in the DFT code, 3 runs (3 to 9 atoms): 67 to 1,062 s each on 4 vCPUs (AMD EPYC, Intel Xeon).", "single points in four functionals, with PBE0's charges and bond orders, in the DFT code, 3 runs (3 to 9 atoms): 20 to 149 s each on 4 vCPUs (AMD EPYC).", "PBE0 single points without and with spin–orbit coupling, in the DFT code, 3 runs (3 to 9 atoms): 14 to 39 s each on 4 vCPUs (AMD EPYC).", "CCSD(T) in a triple-zeta basis, and MP2 in a quadruple-zeta one, in the DFT code (9 atoms): 152 s on 16 vCPUs (AMD EPYC).", "CCSD(T) in a triple-zeta basis, and MP2 in a quadruple-zeta one, in the DFT code (6 atoms): 428 s on 8 vCPUs (AMD EPYC).", "CCSD(T) in a triple-zeta basis, and MP2 in a quadruple-zeta one, in the DFT code (3 atoms): 20 s on 4 vCPUs (AMD EPYC).", "PBE0-D3(BJ) single points of the two unrelaxed fragments, in the DFT code (6 atoms): 17 s on 4 vCPUs (AMD EPYC)."]}